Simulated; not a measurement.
{"formula": "Rh17Ge22", "space_group": "I-42d", "property": "electric field gradients and quadrupole couplings", "method": {"name": "r²SCAN", "program": "dft", "known_error": "These runs use's own PAW data, which differ from the ground state's."}, "notes": ["The gradients are for atoms at rest. Vzz is the tensor's principal value of largest size. A coupling is the size of eQVzz/h, for the isotope's tabulated quadrupole moment Q (Stone, IAEA, INDC(NDS)-0833, 2021). A site's number counts its element's sites in the structure's order."], "caution": "Some of these results are doubtful; see the notes after them.", "values": {"sites": {"Rh1": {"Vzz_1e21_V_per_m2": 1.23, "asymmetry": 0.0}, "Rh2": {"Vzz_1e21_V_per_m2": -3.82, "asymmetry": 0.82}, "Rh3": {"Vzz_1e21_V_per_m2": 2.28, "asymmetry": 0.97}, "Rh4": {"Vzz_1e21_V_per_m2": -4.01, "asymmetry": 0.29}, "Rh5": {"Vzz_1e21_V_per_m2": -4.25, "asymmetry": 0.68}, "Rh6": {"Vzz_1e21_V_per_m2": -1.23, "asymmetry": 0.39}, "Rh7": {"Vzz_1e21_V_per_m2": -3.59, "asymmetry": 0.92}, "Rh8": {"Vzz_1e21_V_per_m2": 1.83, "asymmetry": 0.61}, "Rh9": {"Vzz_1e21_V_per_m2": -4.44, "asymmetry": 0.48}, "Ge1": {"Vzz_1e21_V_per_m2": 21.3, "asymmetry": 0.81, "Vzz_axis": "at 82° to its shortest bond (to Rh)", "isotope": "73Ge", "quadrupole_coupling_size_MHz": 101, "highest_NQR_line_MHz": 15.9}, "Ge2": {"Vzz_1e21_V_per_m2": 19.0, "asymmetry": 0.96, "Vzz_axis": "at 88° to its shortest bond (to Rh)", "isotope": "73Ge", "quadrupole_coupling_size_MHz": 90.1, "highest_NQR_line_MHz": 13.8}, "Ge3": {"Vzz_1e21_V_per_m2": -17.5, "asymmetry": 0.83, "Vzz_axis": "towards a neighbouring Rh", "isotope": "73Ge", "quadrupole_coupling_size_MHz": 82.9, "highest_NQR_line_MHz": 13.0}, "Ge4": {"Vzz_1e21_V_per_m2": -16.1, "asymmetry": 0.66, "Vzz_axis": "towards a neighbouring Rh", "isotope": "73Ge", "quadrupole_coupling_size_MHz": 76.4, "highest_NQR_line_MHz": 12.3}, "Ge5": {"Vzz_1e21_V_per_m2": -14.4, "asymmetry": 0.62, "Vzz_axis": "at 12° to its shortest bond (to Rh)", "isotope": "73Ge", "quadrupole_coupling_size_MHz": 68.1, "highest_NQR_line_MHz": 11.0}, "Ge6": {"Vzz_1e21_V_per_m2": -12.9, "asymmetry": 0.79, "Vzz_axis": "at 18° to its shortest bond (to Rh)", "isotope": "73Ge", "quadrupole_coupling_size_MHz": 61.0, "highest_NQR_line_MHz": 9.64}}}, "structure": {"cell": {"a": 5.626, "c": 78.716}, "sites": [["Rh", "4a", 0, 0, 0], ["Rh", "8c", 0, 0, 0.0574], ["Rh", "8c", 0, 0, 0.12], ["Rh", "8c", 0, 0, 0.174], ["Rh", "8c", 0, 0, 0.2373], ["Rh", "8c", 0, 0, 0.2932], ["Rh", "8c", 0, 0, 0.3524], ["Rh", "8c", 0, 0, 0.4136], ["Rh", "8c", 0, 0, 0.4683], ["Ge", "8d", 0.3515, 0.25, 0.125], ["Ge", "16e", 0.1495, 0.7253, 0.922], ["Ge", "16e", 0.1527, 0.2111, 0.0322], ["Ge", "16e", 0.157, 0.7014, 0.5129], ["Ge", "16e", 0.1631, 0.1925, 0.4423], ["Ge", "16e", 0.1721, 0.6822, 0.1026]], "relaxed_in": "r²SCAN", "starting_structure": "a calculated one from the Materials Project"}, "ground_state": {"method": "r²SCAN", "program": "dft", "energy_above_hull_meV_per_atom": 14, "magnetic_order": "none"}, "notes_on_the_results": {"notes": ["By Löwdin's projections in the DFT code, Ge1's p orbital along the axis of Vzz holds 0.67 electrons, and the two across it 0.93 each on average; Ge2's p orbital along the axis of Vzz holds 0.70 electrons, and the two across it 0.93 each on average; Ge3's p orbital along the axis of Vzz holds 1.02 electrons, and the two across it 0.78 each on average. These counts move charge from anions to cations, so they compare only between sites with like neighbours, and to about 0.03 electron. In our tests such counts followed large changes of a gradient, but not always those of about 10%.", "At Rh1, Rh2, Rh3, Rh4, Rh5, Rh6, Rh7, Rh8 and Rh9, a coarser mesh of k-points may change the gradient by up to a quarter, or by 0.04 × 10²¹ V/m² where it is small.", "Where the asymmetry is near 1, Vzz's sign and axis say little."]}, "run_times": {"this_property": ["r²SCAN single point with electric field gradients (78 atoms, 81 k-points): 12 min on 16 vCPUs (Intel Xeon).", "r²SCAN single point with electric field gradients on a coarser k-mesh as a check (78 atoms, 49 k-points): 1.8 min on 16 vCPUs (Intel Xeon).", "r²SCAN single point (78 atoms, 81 k-points): 14 min on 16 vCPUs (Intel Xeon).", "Together these used 7.3 vCPU-hours."]}}